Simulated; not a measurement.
{"formula": "YAg2", "space_group": "I4/mmm", "property": "relaxed structure and ground state", "method": {"name": "r²SCANh", "program": "dft", "in_general": "The crystal is relaxed with density functional theory in a plane-wave PAW code, using r²SCANh, a hybrid of r²SCAN with a tenth of exact exchange, with spin. DFT starts from a learned potential's guess (PET-MAD or PET-OMat) where that lies near the starting structure, and from the starting structure too where the guess goes far. A few collinear magnetic orders are tried wherever a moment survives, and the relaxation keeps the starting symmetry unless such an order lowers it. All this is at 0 K, for perfectly ordered crystals, without zero-point energy, spin–orbit coupling, a Hubbard U or long-range dispersion forces. Here r²SCAN relaxes each crystal first and searches its magnetic orders. r²SCANh then relaxes it again on a coarser k-mesh, and its energy is corrected to the usual mesh by the change that r²SCAN shows between the two. That leaves an error of about 2 meV per atom in an insulator, and up to 20 in a metal. Where both functionals give a crystal no moments and a gap of over 0.15 eV, and r²SCAN shows that the coarser mesh displaces its structure, that is corrected in the same way."}, "notes": ["r²SCANh began from r²SCAN's result, and ran on a coarser k-mesh. Its energy is corrected to the usual mesh by the change that r²SCAN shows between the two, which in a metal leaves it uncertain by 5 to 20 meV per atom."], "values": {"volume_Å3_per_atom": 21.21, "density_g_per_cm3": 7.95, "formation_energy_eV_per_atom": -0.315, "band_gap_eV": 0.0, "magnetic_order": "none"}, "structure": {"cell": {"a": 3.72, "c": 9.197}, "sites": [["Y", "2a", 0, 0, 0], ["Ag", "4e", 0, 0, 0.329]], "relaxed_in": "r²SCANh", "starting_structure": "a calculated one from the Materials Project", "before_relaxation": {"space_group": "I4/mmm", "cell": {"a": 3.72, "c": 9.217}, "sites": [["Y", "2a", 0, 0, 0], ["Ag", "4e", 0, 0, 0.3293]]}}, "notes_on_the_results": {"notes": ["Relaxed YAg₂: space group I4/mmm, 3 atoms in the primitive cell, 21.21 Å³ per atom, 7.95 g/cm³", "Neighbours: Y has 10 Ag (2 at 3.03 and 8 at 3.06 Å). Ag has 5 Ag (4 at 3.01 and 1 at 3.15 Å) and 5 Y (1 at 3.03 and 4 at 3.06 Å). The shortest Y–Y distance is 3.72 Å.", "Formation energy: −0.315 eV per atom, from hcp Y (space group P6_3/mmc, ferromagnetic in the lowest state that our search found in r²SCANh, unlike the real metal; the moments lower it by about 75 meV per atom) and fcc Ag (space group Fm-3m).", "Magnetism: no moments. No lower state with moments came from a search in r²SCAN.", "r²SCAN had relaxed the crystal to 21.23 Å³ per atom.", "Band gap (r²SCANh): none, so it is a metal."]}, "run_times": {"this_calculation": ["r²SCAN single point, 6 runs (3 atoms): from 3 s (147 k-points, spin-polarised) to 10 s (3,888 k-points) on 4 vCPUs, summing to 34 s.", "r²SCAN relaxation, 2 runs (3 atoms, 5 steps): 6 s (576 k-points) and 22 s (3,888 k-points) on 4 vCPUs (Intel Xeon 6975P-C).", "r²SCANh relaxation (3 atoms, 432 k-points, 4 steps): 2.1 min on 16 vCPUs (Intel Xeon).", "Together these used 38 vCPU-minutes."]}}